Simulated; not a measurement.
{"material": "amorphous SiO₂/largely crystalline HfO₂ with an oxide layer of 75% Ta and 25% Cs", "family": "dipole layers between amorphous silica and largely crystalline hafnia", "design": {"dopant": "Ta", "codopant": "Cs", "share": 25}, "added_cations_1e14_per_cm2": {"Cs": 1.81, "Ta": 5.44}, "method": "Learned potentials made this structure. NEP89 quenched the two films, and PET-MAD relaxed them, and then, with every mass set to 25 u, melted the middle of the stack at 5000 K, held it at 3200 K for 4.5 ps, cooled it to 1400 K in 9 ps and then to 100 K, and relaxed it. r²SCAN at 500 eV (PAW, Γ point, dipole correction) then relaxed it for up to 12 steps, towards 0.12 eV/Å. Atoms tagged 0 stayed where the potentials put them, and those tagged 2 moved as one body. The undoped stacks' and crystalline oxides' values were calculated beforehand in the DFT code, with the same PAW files. A threshold shift is the vacuum step of a blank, which is the same stack with a layer of HfO₂, less this stack's.", "check_against_measurements": "This method missed its check: for six elements, differences between mean shifts were 0.32 V off, where 0.25 was allowed and predicting no change gives 0.44. That supports a large change's direction, and not its size. The other quantities are unchecked. No measured shift was compared for Cs.", "limits": "There is no silicon channel, gate metal or fixed charge, and the layer was put at the interface by hand. The potentials have no explicit long-range electrostatics. PET-MAD's energies favour large dipoles more than r²SCAN's do, so it probably exaggerates differences between layers. The slab's free faces can set its gap. The melt's height is fixed by an assumed volume for each oxide, which the added thickness mostly repeats.", "note": "This is one small glass. Its step scatters from glass to glass by 0.6 to 1.2 V, depending on the layer, so only the mean of many is a prediction. A state's shares are as the DFT code divides it among the atoms, and another division would give other shares.", "zero_of_the_shifts": "The blank only adds HfO₂ to HfO₂, which should shift nothing, yet its vacuum step lies 0.26 ± 0.05 V from that of the stack with no layer, for an unknown cause. So the zero of these shifts is unsure by about that much, and those from the blank were mostly more negative than the measured ones.", "threshold_shift_of_all_cells_V": {"mean": -0.837, "standard_error": 0.093, "cells": 128, "mean_from_the_stack_with_no_layer": -0.572}, "r2SCAN": {"vacuum_step_hafnia_less_silica_eV": 0.454, "slab_gap_eV": 3.071, "highest_filled_state_shares": {"O": 0.93, "Si": 0.0, "Hf": 0.06, "Ta": 0.01, "Cs": 0.0}, "lowest_empty_state_shares": {"O": 0.38, "Si": 0.02, "Hf": 0.03, "Ta": 0.57, "Cs": 0.0}, "threshold_shift_V": -2.046, "largest_force_left_eV_per_angstrom": 0.199, "dopants": {"Cs": {"effective_coordination_number": 7.61, "oxygen_bond_angstrom": 3.221, "share_of_its_oxygens_on_Si": 0.35, "share_of_its_oxygens_on_Hf": 0.47}, "Ta": {"effective_coordination_number": 5.08, "oxygen_bond_angstrom": 1.951, "share_of_its_oxygens_on_Si": 0.19, "share_of_its_oxygens_on_Hf": 0.62}}, "Si_O_Si_bridges": 46, "oxygens_on_one_Si": 4, "O_O_bonds": 0}, "structure_from_the_learned_potentials": {"cell_angstrom": [10.5, 10.5, 30.0], "elements": "O O O Si O Si O Si O O O Si Si O Si O Si O O Si O O O Si Si O O O Si Si O Si O Si O Si O Si O Si O O Si O Si O O O O Si O O O O O O O O O O Si O Si O Si O O O O O Si O O O O O Hf O Hf Hf Hf Hf O O O O Hf O O Hf O O Hf O O Hf O O Hf O O O Hf O O O O Hf O Hf Hf O O O Hf O Hf O Hf O Hf O O Hf O O O O O O O O O O Hf Hf O Hf O Hf O O Hf O O O O Ta Ta O O O Cs O Ta O O O Ta O O Ta Cs O O O O Ta", "tags": "000101100101110000010110110111000110101010011011010010101100001101010001111121112211212122222212221121112121221222111212111222212112112122122112111111111111111111111111", "positions_angstrom": [[5.747, 2.725, 7.679], [1.735, 3.892, 5.711], [0.318, 4.396, 7.857], [6.256, 3.064, 9.17], [6.294, 5.914, 7.539], [4.793, 3.789, 11.7], [0.447, 2.909, 12.064], [0.259, 4.372, 6.23], [9.318, 0.576, 5.449], [6.926, 6.659, 13.817], [5.131, 6.697, 5.443], [0.355, 6.924, 11.94], [0.909, 5.024, 9.161], [10.111, 5.499, 9.988], [8.843, 1.992, 6.109], [10.344, 5.91, 5.826], [7.461, 5.685, 8.641], [9.013, 8.357, 6.089], [1.593, 8.544, 7.813], [6.231, 8.911, 11.478], [6.5, 4.325, 5.488], [5.701, 8.89, 9.906], [1.324, 5.578, 12.128], [5.953, 2.95, 6.09], [1.755, 7.83, 9.301], [5.198, 7.937, 12.313], [3.918, 0.04, 8.676], [8.661, 3.798, 11.238], [8.793, 5.358, 10.891], [4.325, 8.968, 9.038], [9.634, 3.344, 5.619], [9.035, 6.769, 6.291], [1.346, 0.962, 8.481], [1.664, 4.008, 11.664], [5.748, 2.585, 12.313], [6.416, 5.857, 5.91], [0.71, 7.81, 10.593], [2.049, 9.017, 6.33], [6.772, 1.782, 10.024], [10.226, 0.905, 8.512], [7.551, 6.163, 10.201], [4.352, 7.884, 7.782], [3.193, 3.701, 6.439], [1.883, 6.269, 8.909], [5.409, 6.577, 13.193], [0.735, 9.336, 5.473], [3.092, 8.44, 9.967], [5.296, 5.204, 12.297], [9.304, 1.963, 7.678], [6.76, 1.46, 11.633], [8.743, 6.346, 7.864], [9.842, 10.011, 7.785], [1.691, 3.934, 10.047], [4.4, 3.028, 5.526], [7.712, 8.395, 11.859], [3.531, 5.275, 6.92], [5.069, 3.75, 10.084], [3.19, 3.599, 12.108], [7.236, 1.981, 5.774], [2.794, 10.474, 6.438], [9.833, 9.723, 6.185], [7.792, 6.409, 5.336], [9.511, 2.395, 11.325], [8.348, 1.548, 12.149], [3.943, 6.858, 6.546], [9.885, 1.426, 10.064], [7.516, 4.09, 8.958], [9.297, 6.233, 12.17], [2.828, 7.73, 5.732], [3.059, 2.506, 7.561], [2.815, 0.906, 7.79], [6.156, 10.496, 11.916], [3.616, 0.118, 18.537], [7.179, 5.49, 18.818], [9.158, 7.212, 15.404], [9.098, 5.345, 20.36], [0.515, 5.624, 24.234], [4.186, 5.474, 19.015], [7.407, 6.642, 17.086], [0.76, 1.747, 20.42], [2.266, 8.288, 23.129], [7.513, 5.625, 24.234], [6.891, 8.336, 16.122], [0.986, 7.807, 18.68], [7.515, 6.877, 22.651], [7.384, 3.071, 19.114], [9.264, 8.288, 23.132], [5.772, 5.644, 20.986], [7.512, 4.153, 22.846], [5.761, 3.037, 23.136], [0.513, 9.403, 22.847], [9.262, 4.477, 24.661], [7.515, 0.372, 24.24], [7.512, 1.626, 22.658], [5.701, 2.843, 21.053], [0.514, 0.372, 24.241], [5.768, 9.725, 24.662], [2.264, 4.475, 24.664], [2.421, 4.281, 18.753], [2.373, 2.937, 21.082], [7.516, 9.406, 22.843], [5.915, 10.372, 17.428], [7.52, 6.834, 20.488], [9.281, 6.811, 18.007], [5.759, 1.669, 24.613], [4.24, 2.964, 18.892], [2.262, 6.917, 24.602], [0.304, 6.548, 20.3], [5.764, 6.92, 24.604], [4.012, 5.624, 24.232], [5.708, 4.257, 19.564], [4.01, 4.151, 22.844], [9.262, 9.724, 24.664], [9.265, 1.667, 24.613], [2.148, 9.37, 19.484], [3.971, 8.252, 19.188], [5.695, 9.354, 19.249], [2.261, 1.665, 24.615], [9.376, 0.556, 17.98], [5.761, 4.479, 24.658], [3.903, 1.626, 20.397], [8.168, 9.534, 14.175], [2.791, 0.933, 15.887], [2.262, 3.034, 23.139], [0.513, 6.876, 22.649], [4.014, 6.877, 22.649], [2.266, 9.722, 24.66], [8.214, 0.848, 16.299], [9.266, 6.918, 24.606], [2.34, 0.362, 20.826], [2.188, 8.086, 21.021], [0.514, 1.624, 22.657], [5.316, 0.218, 15.04], [5.625, 0.442, 20.463], [9.262, 3.037, 23.138], [3.945, 6.739, 20.559], [4.011, 1.626, 22.657], [5.766, 8.288, 23.13], [10.246, 9.506, 16.805], [4.016, 0.372, 24.24], [4.018, 9.404, 22.846], [7.979, 0.159, 19.296], [7.437, 1.638, 20.541], [0.514, 4.152, 22.847], [9.272, 7.866, 20.954], [3.693, 8.546, 16.378], [0.01, 7.998, 13.113], [8.996, 4.295, 18.518], [3.633, 6.573, 16.107], [1.601, 7.132, 16.008], [1.686, 2.443, 18.812], [2.902, 5.006, 16.831], [0.519, 0.46, 14.251], [7.038, 7.943, 18.744], [8.546, 7.802, 13.622], [0.389, 0.045, 19.268], [8.352, 4.706, 16.814], [2.153, 5.619, 20.402], [0.052, 7.679, 16.881], [4.18, 6.426, 14.276], [5.39, 6.208, 16.678], [6.966, 10.102, 15.685], [5.654, 3.249, 15.757], [9.658, 2.497, 18.199], [9.326, 2.389, 20.959], [5.844, 8.173, 21.003], [0.393, 4.892, 18.686], [4.019, 10.373, 16.598]]}, "structure_after_r2SCAN": {"cell_angstrom": [10.5, 10.5, 30.0], "elements": "O O O Si O Si O Si O O O Si Si O Si O Si O O Si O O O Si Si O O O Si Si O Si O Si O Si O Si O Si O O Si O Si O O O O Si O O O O O O O O O O Si O Si O Si O O O O O Si O O O O O Hf O Hf Hf Hf Hf O O O O Hf O O Hf O O Hf O O Hf O O Hf O O O Hf O O O O Hf O Hf Hf O O O Hf O Hf O Hf O Hf O O Hf O O O O O O O O O O Hf Hf O Hf O Hf O O Hf O O O O Ta Ta O O O Cs O Ta O O O Ta O O Ta Cs O O O O Ta", "tags": "000101100101110000010110110111000110101010011011010010101100001101010001111121112211212122222212221121112121221222111212111222212112112122122112111111111111111111111111", "positions_angstrom": [[5.747, 2.725, 7.679], [1.735, 3.892, 5.711], [0.318, 4.396, 7.857], [6.26, 3.064, 9.164], [6.294, 5.914, 7.539], [4.798, 3.785, 11.639], [0.466, 2.915, 12.036], [0.259, 4.372, 6.23], [9.318, 0.576, 5.449], [7.146, 6.571, 13.571], [5.131, 6.697, 5.443], [0.429, 6.95, 11.936], [0.912, 5.041, 9.159], [10.114, 5.54, 9.952], [8.843, 1.992, 6.109], [10.344, 5.91, 5.826], [7.461, 5.685, 8.641], [9.013, 8.357, 6.089], [1.593, 8.544, 7.813], [6.338, 8.931, 11.389], [6.5, 4.325, 5.488], [5.778, 8.913, 9.815], [1.371, 5.582, 12.085], [5.953, 2.95, 6.09], [1.793, 7.826, 9.296], [5.318, 7.918, 12.173], [3.918, 0.04, 8.676], [8.702, 3.857, 11.236], [8.827, 5.425, 10.908], [4.363, 8.976, 9.029], [9.634, 3.344, 5.619], [9.035, 6.769, 6.291], [1.346, 0.962, 8.481], [1.681, 4.011, 11.646], [5.735, 2.58, 12.249], [6.416, 5.857, 5.91], [0.752, 7.824, 10.562], [2.049, 9.017, 6.33], [6.789, 1.776, 9.98], [10.226, 0.905, 8.512], [7.565, 6.182, 10.189], [4.352, 7.884, 7.782], [3.193, 3.701, 6.439], [1.904, 6.269, 8.879], [5.625, 6.558, 13.019], [0.735, 9.336, 5.473], [3.138, 8.432, 9.953], [5.381, 5.196, 12.136], [9.304, 1.963, 7.678], [6.761, 1.467, 11.595], [8.743, 6.346, 7.864], [9.842, 10.011, 7.785], [1.689, 3.938, 10.025], [4.4, 3.028, 5.526], [7.82, 8.494, 11.802], [3.531, 5.275, 6.92], [5.032, 3.721, 10.017], [3.21, 3.6, 12.066], [7.236, 1.981, 5.774], [2.794, 10.474, 6.438], [9.833, 9.723, 6.185], [7.792, 6.409, 5.336], [9.513, 2.43, 11.321], [8.325, 1.608, 12.12], [3.943, 6.858, 6.546], [9.886, 1.439, 10.056], [7.516, 4.09, 8.958], [9.369, 6.318, 12.146], [2.828, 7.73, 5.732], [3.059, 2.506, 7.561], [2.815, 0.906, 7.79], [6.156, 10.502, 11.831], [4.311, 0.291, 18.144], [7.715, 5.771, 18.493], [9.586, 7.326, 15.29], [9.654, 5.569, 20.068], [1.168, 5.872, 23.898], [4.759, 5.669, 18.745], [7.935, 6.903, 16.747], [1.423, 1.927, 20.116], [2.919, 8.536, 22.793], [8.167, 5.873, 23.898], [7.476, 8.457, 15.289], [1.529, 8.055, 18.403], [8.168, 7.125, 22.314], [8.038, 3.381, 18.838], [9.917, 8.536, 22.796], [6.394, 5.885, 20.685], [8.165, 4.401, 22.51], [6.414, 3.285, 22.8], [1.166, 9.651, 22.51], [9.916, 4.725, 24.325], [8.168, 0.62, 23.904], [8.165, 1.874, 22.322], [6.356, 3.059, 20.73], [1.167, 0.619, 23.904], [6.422, 9.973, 24.326], [2.917, 4.723, 24.328], [2.987, 4.455, 18.58], [3.028, 3.185, 20.7], [8.17, 9.654, 22.507], [6.583, 10.305, 16.979], [8.142, 7.084, 20.148], [9.848, 6.893, 17.798], [6.412, 1.917, 24.277], [4.866, 3.158, 18.605], [2.915, 7.165, 24.266], [0.881, 6.75, 20.012], [6.417, 7.168, 24.268], [4.666, 5.872, 23.896], [6.32, 4.506, 19.276], [4.664, 4.399, 22.508], [9.915, 9.971, 24.328], [9.919, 1.915, 24.277], [2.769, 9.598, 19.133], [4.556, 8.411, 18.79], [6.256, 9.538, 18.897], [2.914, 1.913, 24.279], [10.064, 0.906, 17.566], [6.414, 4.727, 24.322], [4.61, 1.846, 20.118], [8.773, 9.85, 13.802], [3.332, 1.12, 15.534], [2.915, 3.282, 22.803], [1.167, 7.124, 22.313], [4.667, 7.125, 22.313], [2.92, 9.97, 24.324], [8.781, 1.144, 15.93], [9.919, 7.166, 24.27], [3.03, 0.579, 20.46], [2.853, 8.359, 20.682], [1.167, 1.872, 22.321], [5.962, 0.625, 14.699], [6.311, 0.668, 20.046], [9.915, 3.284, 22.802], [4.535, 6.961, 20.247], [4.664, 1.874, 22.321], [6.42, 8.536, 22.794], [10.699, 9.68, 16.476], [4.669, 0.62, 23.904], [4.672, 9.652, 22.51], [8.685, 0.526, 18.858], [8.115, 1.896, 20.19], [1.167, 4.399, 22.511], [9.891, 8.109, 20.615], [4.185, 8.827, 15.932], [0.181, 8.034, 13.083], [9.572, 4.622, 18.153], [4.091, 6.779, 15.942], [2.096, 7.346, 15.79], [2.198, 2.653, 18.463], [3.418, 5.208, 16.649], [1.328, 0.213, 13.716], [7.684, 8.234, 18.332], [8.662, 7.974, 13.622], [1.031, 0.294, 18.889], [8.797, 4.986, 16.462], [2.745, 5.871, 20.163], [0.548, 7.866, 16.654], [4.44, 6.42, 14.129], [5.905, 6.579, 16.417], [7.583, 10.407, 15.289], [6.321, 3.593, 15.446], [10.208, 2.873, 17.665], [10.0, 2.593, 20.586], [6.466, 8.417, 20.628], [1.006, 5.138, 18.451], [4.616, 10.604, 16.204]]}, "run_times": ["melt and quench of 2 cells with the learned potential PET-MAD, 64 runs (168 atoms): 2,110 to 6,771 s each on 4 vCPUs (AMD EPYC, Intel Xeon).", "r²SCAN relaxation, 128 runs (168 atoms): 144 to 1,174 s each on 16 vCPUs (AMD EPYC, Intel Xeon).", "HSE06 single point, 4 runs (168 atoms): 467 to 1,101 s each on 16 vCPUs (AMD EPYC)."]}